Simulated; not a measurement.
{"series": "Exchange of I in ZrI4 with a co-reactant, in the gas", "what_changes": "the co-reactant", "about": "These values are gathered from the members' own records, and the series may have further members that aren't given here. A pair of members is compared in the methods that have both. The methods disagree on it if two put it in opposite orders, each by more than any stated margin, and it's otherwise too close to tell if one is within that margin. Signs are counted likewise. A percentage is null where the mean size is within the margin. Agreement between methods doesn't show that they're right.", "quantities": [{"quantity": "the reaction's enthalpy at 298 K, in kJ/mol", "methods_and_checks": ["Single points, in Gaussian bases, on PBE0-D3(BJ) structures, with shared vibrational and spin–orbit terms. CCSD(T) is in a triple-zeta basis, with MP2's correction to quadruple zeta. A member may never have been made. The check that follows covers only the members that are marked as within it. On 30 measured exchange enthalpies (nearly all the mean, per ligand, of replacing all of a centre's halides, methyls or hydrides with HF or water), ωB97M-V is off by a mean of 5 kJ/mol (11%), and passes the marks that were set beforehand."], "members": [{"member": "HF, which leaves F on the centre and gives H–I", "ωB97M-V": -38.8, "PBE0-D3(BJ)": -22.4, "r²SCAN-D4": -34.8, "ωB97M(2)": -23.5, "CCSD(T)": -18.3}, {"member": "NH3, which leaves NH2 on the centre and gives H–I", "ωB97M-V": 58.2, "PBE0-D3(BJ)": 70.9, "r²SCAN-D4": 68.4, "ωB97M(2)": 73.3, "CCSD(T)": 70.7}, {"member": "H2O, which leaves OH on the centre and gives H–I", "ωB97M-V": -7.3, "PBE0-D3(BJ)": 10.3, "r²SCAN-D4": 3.9, "ωB97M(2)": 8.0, "CCSD(T)": 9.3}, {"member": "H2S, which leaves SH on the centre and gives H–I", "ωB97M-V": 50.4, "PBE0-D3(BJ)": 52.7, "r²SCAN-D4": 51.4, "ωB97M(2)": 58.4, "CCSD(T)": 56.2}], "agreement": {"margin": 4.0, "all methods": {"on_each_member's_sign": {"agree": 3, "disagree": 1}, "on_each_pair's_order": {"agree": 6, "disagree": 0}}, "PBE0-D3(BJ) against ωB97M-V": {"on_each_member's_sign": {"agree": 3, "disagree": 1}, "on_each_pair's_order": {"agree": 6, "disagree": 0}, "mean_difference": 12.3, "mean_absolute_difference_as_percent_of_the_mean_size": 31.7, "mean_absolute_difference_in_changes_between_members_as_percent_of_their_mean_size": 14.2}, "r²SCAN-D4 against ωB97M-V": {"on_each_member's_sign": {"agree": 3, "disagree": 0, "too_close_to_tell": 1}, "on_each_pair's_order": {"agree": 6, "disagree": 0}, "mean_difference": 6.6, "mean_absolute_difference_as_percent_of_the_mean_size": 17.1, "mean_absolute_difference_in_changes_between_members_as_percent_of_their_mean_size": 10.6}, "ωB97M(2) against ωB97M-V": {"on_each_member's_sign": {"agree": 3, "disagree": 1}, "on_each_pair's_order": {"agree": 6, "disagree": 0}, "mean_difference": 13.4, "mean_absolute_difference_as_percent_of_the_mean_size": 34.7, "mean_absolute_difference_in_changes_between_members_as_percent_of_their_mean_size": 6.3}, "CCSD(T) against ωB97M-V": {"on_each_member's_sign": {"agree": 3, "disagree": 1}, "on_each_pair's_order": {"agree": 6, "disagree": 0}, "mean_difference": 13.9, "mean_absolute_difference_as_percent_of_the_mean_size": 35.8, "mean_absolute_difference_in_changes_between_members_as_percent_of_their_mean_size": 13.8}}}, {"quantity": "the saddle point's enthalpy over the separate reactants at 298 K, in kJ/mol", "methods_and_checks": ["Single points, in Gaussian bases, on PBE0-D3(BJ) structures, with shared vibrational and spin–orbit terms. CCSD(T) is in a triple-zeta basis, with MP2's correction to quadruple zeta. A member may never have been made. The check that follows covers only the members that are marked as within it. A check on 9 measured activation energies (of β-hydride elimination from alkyls of B, Al and Ga, and of the decay of SiH4, Si2H6 and GeH4) missed its marks, as only 5 gave a saddle in PBE0. With ωB97M-V added for such saddles, 9 of the same cases give one, and ωB97M-V is off by a mean of 10 kJ/mol (6.3%), and most on Si2H6, whose saddle lies under its products. Its changes between like molecules are 83% off, and too few are clear for a verdict. Any complex of the two reactants isn't calculated here. Where a Lewis acid meets a base such as NH3 or H2O, the barrier from their complex can be higher by 100 kJ/mol or more."], "members": [{"member": "HF, which leaves F on the centre and gives H–I", "ωB97M-V": 4.8, "PBE0-D3(BJ)": 5.4, "r²SCAN-D4": -5.5, "ωB97M(2)": 15.0, "CCSD(T)": 17.7}, {"member": "NH3, which leaves NH2 on the centre and gives H–I", "ωB97M-V": 73.3, "PBE0-D3(BJ)": 64.5, "r²SCAN-D4": 62.0, "ωB97M(2)": 83.9, "CCSD(T)": 79.0}, {"member": "H2O, which leaves OH on the centre and gives H–I", "ωB97M-V": 19.1, "PBE0-D3(BJ)": 20.6, "r²SCAN-D4": 15.6, "ωB97M(2)": 29.9, "CCSD(T)": 29.4}, {"member": "H2S, which leaves SH on the centre and gives H–I", "ωB97M-V": 66.5, "PBE0-D3(BJ)": 48.9, "r²SCAN-D4": 52.1, "ωB97M(2)": 72.5, "CCSD(T)": 68.7}], "agreement": {"margin": 4.0, "all methods": {"on_each_member's_sign": {"agree": 3, "disagree": 1}, "on_each_pair's_order": {"agree": 6, "disagree": 0}}, "PBE0-D3(BJ) against ωB97M-V": {"on_each_member's_sign": {"agree": 4, "disagree": 0}, "on_each_pair's_order": {"agree": 6, "disagree": 0}, "mean_difference": -6.07, "mean_absolute_difference_as_percent_of_the_mean_size": 17.4, "mean_absolute_difference_in_changes_between_members_as_percent_of_their_mean_size": 26.4}, "r²SCAN-D4 against ωB97M-V": {"on_each_member's_sign": {"agree": 3, "disagree": 1}, "on_each_pair's_order": {"agree": 6, "disagree": 0}, "mean_difference": -9.88, "mean_absolute_difference_as_percent_of_the_mean_size": 24.1, "mean_absolute_difference_in_changes_between_members_as_percent_of_their_mean_size": 13.3}, "ωB97M(2) against ωB97M-V": {"on_each_member's_sign": {"agree": 4, "disagree": 0}, "on_each_pair's_order": {"agree": 6, "disagree": 0}, "mean_difference": 9.4, "mean_absolute_difference_as_percent_of_the_mean_size": 23.0, "mean_absolute_difference_in_changes_between_members_as_percent_of_their_mean_size": 5.9}, "CCSD(T) against ωB97M-V": {"on_each_member's_sign": {"agree": 4, "disagree": 0}, "on_each_pair's_order": {"agree": 6, "disagree": 0}, "mean_difference": 7.78, "mean_absolute_difference_as_percent_of_the_mean_size": 19.0, "mean_absolute_difference_in_changes_between_members_as_percent_of_their_mean_size": 14.5}}}]}